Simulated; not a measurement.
{"capacitor": "A film of tetragonal (P4mm) PbTiO₃ (001), 25 cation planes thick, ending in PbO, at the polar bulk's lattice, between Pt(001) electrodes", "model": "It's a periodic stack at 0 K, which starts as one domain with abrupt, coherent interfaces, though the search may move their outermost anions. One slab of the electrode joins the film's top to the next image's bottom, which shorts the capacitor. The cell's area is 15.0 Å², each plane has 1 of the film's cations, and the electrodes are strained onto it. All but three planes at each face of the film move sideways as one, so in its middle the octahedra can't tilt, nor the film polarise in its plane. Each electrode is centred on the fourfold axis of a simple perovskite's cell, and the stack is held to whatever symmetry it has.", "method": "Plane-wave PAW DFT in VASP 6.6.1 at 520 eV, with 6 irreducible k-points, Gaussian smearing of 0.15 eV and no spin. For each face the learned potential PET-MAD proposed structures, from the registries that keep a simple perovskite's fourfold axis, at one orientation of the electrode. The whole stack's atoms and its third cell vector were then relaxed in r²SCAN+rVV10, with PET-MAD proposing the steps. Every other method is a single point on that structure. A barrier is the distance from the Fermi level to the film's band edge, extrapolated to its outermost cations along the straight line of the electrostatic potential at its middle's atoms, whose slope is the field. In a polar (001) fluorite that line is fitted with a tail from each face, which falls to 31% a plane, so its field is the one that the middle would have without the faces' distortions. r²SCAN+rVV10's edges are those of a crystal that repeats the film's middle, on a Γ-centred mesh and without spin–orbit coupling. Each other method's edges are those, moved by its difference from r²SCAN+rVV10 in the bulk. r²SCAN+rVV10, PBEsol, LDA and RPBE, whose gaps are too small, are each self-consistent in the whole stack, as is TASK, whose gap is wider. The values with HSE06's edges keep r²SCAN+rVV10's potential and Fermi level in the stack. HSE06's shift of the bulk's edges is calculated with the PAW file Pb_d, and everything else with Pb_d_GW. The polarisation is the Berry phase of the crystal that repeats the middle, and the displacement field adds the electrons' response to the film's field, by PBEsol's optical permittivity. A layer's offset is null where it lacks a fifth or more of the bulk's anions. A contact is a pair within 1.2 times the sum of its covalent radii, and isn't a bond where anions lie between two metals.", "known_errors": "These ideal interfaces miss our marks against measured ones, which are rough, oxidised and full of defects. Our 52 barriers with HSE06's edges are a mean of 0.6 eV (28%) off, counting three that we couldn't calculate as wholly wrong, and their changes between electrodes 0.47 eV (94%), with 71% of signs right. In GaN the Fermi level always came out too near the valence band, by up to 1.2 eV. In our own tests, HSE06 in the whole stack differed from its edges alone by a mean of 0.15 eV, and by up to 0.7 (25%). An electrode twice as thick moved two stacks' barriers by up to 0.07 eV (3%), and Quantum ESPRESSO matched VASP's PBEsol barriers to a mean of 0.01 eV (under 1%). The barriers' changes on switching also miss our mark. Eight are a mean of 0.7 eV (130%) from measured ones, which is worse than guessing no change. SrRuO₃'s screening length on BaTiO₃ is 2.1 and 3.4 times two measured ones. An electrode twice as thick moved two stacks' changes by 0.05 eV (14 and 10%). Faces of nearly the same energy can have very different barriers, and the search can miss a lower one. Between HfO₂, Hf₀.₅Zr₀.₅O₂ and ZrO₂ on one electrode, beyond the usual shift between those films, 30% of the barriers differed by over 0.25 eV (14% of their mean), and the worst by 2.5 eV, which can reverse the change on switching. So such a difference may come from the face that was found, and not from the film or electrode.", "numerical_checks": "The relaxation took 10 DFT points, and left a largest force of 0.023 eV/Å. A single point with spin ended with no moment over 0.05 µB. A finer k-mesh moves PBEsol's barriers by up to 0.042 eV (2.4% of its gap), and the voltage across the film from -0.314 to -0.332 V (by 6%).", "the_film's_bulk": {"lattice": "stress-free", "atoms_in_its_cell": 5, "that_cell's_r²SCAN+rVV10_edges_A": [3.879, 3.879, 4.179], "angles_deg": [90.0, 90.0, 90.0], "gaps_eV": {"r²SCAN+rVV10": 2.04, "PBEsol": 1.7, "LDA": 1.64, "RPBE": 1.78, "TASK": 2.55, "HSE06": 2.94}, "the_polar_phase's_r²SCAN+rVV10_polarisation_across_the_film_uC_per_cm2": 91.8, "its_PBEsol_optical_permittivity": 6.77}, "the_electrodes": {"crystal": "fcc Pt", "face": "Pt(001)", "r²SCAN+rVV10_bulk_a_b_c_A": [3.935, 3.935, 3.935], "principal_strains_to_fit_the_film_percent": [-1.4, -1.4], "atomic_planes": 5, "atoms_in_its_first_plane": {"Pt": 2}}, "on_switching": {"about": "The downward state is the upward one inverted. Each electrode keeps one registry in both polarities, but its bonding can change. The effective screening length is ε₀ times the barrier's change over the displacement field's, and is negative where that bonding outweighs the imperfect screening.", "either_electrode": {"electron_barrier_with_the_polarisation_pointing_away_less_towards_it_eV": {"r²SCAN+rVV10": 0.35, "PBEsol": 0.31, "LDA": 0.34, "RPBE": 0.35, "TASK": 0.45, "the_methods_agree_in_sign": "yes", "PBEsol_on_a_finer_k-mesh": 0.33}, "r²SCAN+rVV10_effective_screening_length_A": 0.017}}, "polarised_upwards": {"outcome": "It stays polar, with 98% of the bulk's polarisation across its middle.", "between_the_outermost_cation_planes_A": 50.05, "barriers_at_the_bottom_and_top_eV": {"HSE06's edges on r²SCAN+rVV10's line-up": {"for_electrons": [1.78, 1.43], "for_holes": [1.15, 1.5]}, "r²SCAN+rVV10": {"for_electrons": [1.26, 0.91], "for_holes": [0.78, 1.13]}, "PBEsol": {"for_electrons": [1.05, 0.73], "for_holes": [0.64, 0.96]}, "LDA": {"for_electrons": [1.0, 0.66], "for_holes": [0.63, 0.98]}, "RPBE": {"for_electrons": [1.09, 0.74], "for_holes": [0.68, 1.03]}, "TASK": {"for_electrons": [1.55, 1.1], "for_holes": [1.0, 1.45]}, "PBEsol_on_a_finer_k-mesh": {"for_electrons": [1.09, 0.76], "for_holes": [0.6, 0.94]}}, "upward_field_in_the_film_MV_per_cm": {"r²SCAN+rVV10": -0.7, "PBEsol": -0.6, "LDA": -0.7, "RPBE": -0.7, "TASK": -0.9}, "r²SCAN+rVV10_in_the_middle": {"upward_polarisation_of_its_structure_at_no_field_uC_per_cm2": 89.8, "upward_displacement_field_uC_per_cm2": 89.4, "strain_across_the_film_percent": -0.2}, "r²SCAN+rVV10_cation_planes_from_the_bottom": {"height_A": [0.0, 1.92, 4.15, 6.09, 8.32, 10.26, 12.49, 14.43, 16.66, 18.6, 20.83, 22.77, 25.0, 26.93, 29.17, 31.11, 33.34, 35.27, 37.5, 39.44, 41.67, 43.61, 45.85, 47.79, 50.05], "cations'_offset_above_their_layer's_anions_A": [0.47, 0.32, 0.46, 0.33, 0.46, 0.33, 0.46, 0.33, 0.46, 0.33, 0.46, 0.33, 0.46, 0.33, 0.46, 0.33, 0.46, 0.33, 0.46, 0.33, 0.46, 0.33, 0.46, 0.34, 0.48], "that_offset_in_the_bulk_A": [0.47, 0.34, 0.47, 0.34, 0.47, 0.34, 0.47, 0.34, 0.47, 0.34, 0.47, 0.34, 0.47, 0.34, 0.47, 0.34, 0.47, 0.34, 0.47, 0.34, 0.47, 0.34, 0.47, 0.34, 0.47], "states_at_the_Fermi_level_per_eV_and_cation": [0.13, 0.033, 0.0047, 0.0012, 0.00014, 4.3e-05, 8e-06, 2.2e-06, 5.8e-07, 1.3e-07, 5.1e-08, 1.1e-08, 6.1e-09, 6.3e-09, 1.6e-08, 7.9e-08, 1.8e-07, 1.3e-06, 2.4e-06, 2.3e-05, 4.1e-05, 0.00051, 0.0015, 0.01, 0.065], "cations'_mean_Bader_charge_e": [1.43, 2.28, 1.43, 2.29, 1.43, 2.29, 1.43, 2.29, 1.43, 2.29, 1.43, 2.29, 1.43, 2.29, 1.43, 2.29, 1.43, 2.29, 1.43, 2.29, 1.43, 2.29, 1.43, 2.29, 1.16]}, "r²SCAN+rVV10_interfaces": {"bottom": {"outermost_cations_to_the_electrode's_first_plane_A": 2.6, "that_plane's_buckling_A": 0.29, "outermost_non-metals'_heights_beyond_those_cations_A": {"O": [0.47]}, "contacts_from_the_film_to_the_electrode": [{"pair": "O–Pt", "per_nm2": 6.6, "shortest_and_mean_A": [1.98, 1.98]}, {"pair": "Pb–Pt", "per_nm2": 6.6, "shortest_and_mean_A": [2.75, 2.75]}], "Bader_charge_of_the_electrode's_nearer_half_e_per_nm2": 0.89, "outermost_non-metals'_mean_Bader_charges_e": {"O": -1.06}, "search": "Of 4 structures relaxed on PET-MAD, no other was distinct and low enough to try in DFT."}, "top": {"outermost_cations_to_the_electrode's_first_plane_A": 2.68, "that_plane's_buckling_A": 0.04, "outermost_non-metals'_heights_beyond_those_cations_A": {"O": [-0.48]}, "contacts_from_the_film_to_the_electrode": [{"pair": "Pb–Pt", "per_nm2": 6.6, "shortest_and_mean_A": [2.66, 2.66]}], "Bader_charge_of_the_electrode's_nearer_half_e_per_nm2": -2.11, "outermost_non-metals'_mean_Bader_charges_e": {"O": -1.16}, "search": "Of 4 structures relaxed on PET-MAD, no other was distinct and low enough to try in DFT."}}, "r²SCAN+rVV10_structure": {"formula": "Pb13O37Ti12Pt10", "cell_A": [[3.879, 0.0, 0.0], [0.0, 3.879, 0.0], [0.0, 0.0, 63.388]], "atoms_x_y_z_A": "Pt 1.94 0.00 -4.64; Pt 0.00 1.94 -4.64; Pt 0.00 0.00 -2.75; Pt 1.94 1.94 -2.46; O 1.94 1.94 -0.47; Pb 0.00 0.00 0.00; O 1.94 0.00 1.60; O 0.00 1.94 1.60; Ti 1.94 1.94 1.92; O 1.94 1.94 3.69; Pb 0.00 0.00 4.15; O 1.94 0.00 5.76; O 0.00 1.94 5.76; Ti 1.94 1.94 6.09; O 1.94 1.94 7.87; Pb 0.00 0.00 8.32; O 1.94 0.00 9.93; O 0.00 1.94 9.93; Ti 1.94 1.94 10.26; O 1.94 1.94 12.03; Pb 0.00 0.00 12.49; O 1.94 0.00 14.10; O 0.00 1.94 14.10; Ti 1.94 1.94 14.43; O 1.94 1.94 16.20; Pb 0.00 0.00 16.66; O 1.94 0.00 18.27; O 0.00 1.94 18.27; Ti 1.94 1.94 18.60; O 1.94 1.94 20.37; Pb 0.00 0.00 20.83; O 1.94 0.00 22.43; O 0.00 1.94 22.43; Ti 1.94 1.94 22.77; O 1.94 1.94 24.54; Pb 0.00 0.00 25.00; O 1.94 0.00 26.60; O 0.00 1.94 26.60; Ti 1.94 1.94 26.93; O 1.94 1.94 28.71; Pb 0.00 0.00 29.17; O 1.94 0.00 30.77; O 0.00 1.94 30.77; Ti 1.94 1.94 31.11; O 1.94 1.94 32.88; Pb 0.00 0.00 33.34; O 1.94 0.00 34.94; O 0.00 1.94 34.94; Ti 1.94 1.94 35.27; O 1.94 1.94 37.05; Pb 0.00 0.00 37.50; O 1.94 0.00 39.11; O 0.00 1.94 39.11; Ti 1.94 1.94 39.44; O 1.94 1.94 41.22; Pb 0.00 0.00 41.67; O 1.94 0.00 43.28; O 0.00 1.94 43.28; Ti 1.94 1.94 43.61; O 1.94 1.94 45.39; Pb 0.00 0.00 45.85; O 1.94 0.00 47.45; O 0.00 1.94 47.45; Ti 1.94 1.94 47.79; O 1.94 1.94 49.57; Pb 0.00 0.00 50.05; Pt 0.00 0.00 52.71; Pt 1.94 1.94 52.75; Pt 1.94 0.00 54.72; Pt 0.00 1.94 54.72; Pt 1.94 1.94 56.69; Pt 0.00 0.00 56.78"}}, "run_times": ["r²SCAN+rVV10 relaxation of the film's bulk crystal in VASP (5 atoms): 538 s on 32 vCPUs (AMD EPYC).", "r²SCAN+rVV10, PBEsol, LDA, RPBE, TASK band edges of the film's bulk crystal in VASP (5 atoms): 48 s on 32 vCPUs (AMD EPYC).", "r²SCAN+rVV10, HSE06 band edges of the film's bulk crystal in VASP (5 atoms): 689 s on 32 vCPUs (AMD EPYC).", "r²SCAN+rVV10 Berry phases and PBEsol optical permittivity of the film's bulk crystal in VASP (5 atoms): 880 s on 32 vCPUs (AMD EPYC).", "r²SCAN+rVV10 relaxation of an electrode's bulk crystal in VASP (4 atoms): 309 s on 16 vCPUs (AMD EPYC).", "search for an interface's structure with the learned potential PET-MAD, 2 runs (27 atoms): 49 to 50 s each on 8 vCPUs (Intel Xeon).", "first relaxation of a capacitor with the learned potential PET-MAD (72 atoms): 18 s on 8 vCPUs (AMD EPYC).", "r²SCAN+rVV10 relaxation of a capacitor in VASP, with steps from PET-MAD, 2 runs (72 atoms): 1,120 to 3,076 s each on 32 vCPUs (AMD EPYC).", "r²SCAN+rVV10 single point of a capacitor in VASP, with Bader charges by critic2 (72 atoms): 662 s on 32 vCPUs (AMD EPYC).", "PBEsol, LDA, RPBE single points of a capacitor in VASP (72 atoms): 661 s on 32 vCPUs (AMD EPYC).", "PBEsol single point of a capacitor in VASP (72 atoms): 744 s on 32 vCPUs (Intel Xeon).", "r²SCAN+rVV10 single point of a capacitor with spin in VASP (72 atoms): 2,063 s on 32 vCPUs (AMD EPYC).", "TASK single point of a capacitor in VASP (72 atoms): 745 s on 32 vCPUs (AMD EPYC).", "r²SCAN+rVV10 band edges and Berry phase of a crystal that repeats the film's middle in VASP (5 atoms): 190 s on 32 vCPUs (AMD EPYC)."]}